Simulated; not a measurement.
{"formula": "C3H2KN5O5", "space_group": "P2_1/c", "property": "electric field gradients and quadrupole couplings", "method": {"name": "r²SCAN+rVV10", "program": "dft", "known_error": "In our tests on 74 crystals, 83 quadrupole couplings of various elements lay typically 10% from the measured ones, and within 25% four times in five, though small ones can be far off."}, "notes": ["The gradients are for atoms at rest. Vzz is the tensor's principal value of largest size. A coupling is the size of eQVzz/h, for the isotope's tabulated quadrupole moment Q (Stone, IAEA, INDC(NDS)-0833, 2021). A site's number counts its element's sites in the structure's order.", "Our tests had no ²H, and no ¹⁴N in a molecule. Where water or a CH₃, NH₃ or NH₄ group turns, a measured coupling is an average, and can be far smaller.", "The remaining notes are on the crystal's structure and ground state.", "The gap in r²SCAN+rVV10 is typically 20 to 30% too narrow, by our tests."], "caution": "Some of these results are doubtful; see the notes after them.", "values": {"sites": {"K": {"Vzz_1e21_V_per_m2": 1.54, "asymmetry": 0.27, "isotope": "39K", "quadrupole_coupling_size_MHz": 2.25, "highest_NQR_line_MHz": 1.14}, "C1": {"Vzz_1e21_V_per_m2": -4.4, "asymmetry": 0.51}, "C2": {"Vzz_1e21_V_per_m2": 2.96, "asymmetry": 0.53}, "C3": {"Vzz_1e21_V_per_m2": -2.65, "asymmetry": 0.42}, "O1": {"Vzz_1e21_V_per_m2": 21.3, "asymmetry": 0.87, "isotope": "17O", "quadrupole_coupling_size_MHz": 13.2, "highest_NQR_line_MHz": 3.56}, "O2": {"Vzz_1e21_V_per_m2": 20.8, "asymmetry": 0.98, "isotope": "17O", "quadrupole_coupling_size_MHz": 12.8, "highest_NQR_line_MHz": 3.41}, "O3": {"Vzz_1e21_V_per_m2": -20.6, "asymmetry": 0.97, "isotope": "17O", "quadrupole_coupling_size_MHz": 12.8, "highest_NQR_line_MHz": 3.4}, "O4": {"Vzz_1e21_V_per_m2": 13.7, "asymmetry": 0.3, "isotope": "17O", "quadrupole_coupling_size_MHz": 8.49, "highest_NQR_line_MHz": 2.5}, "O5": {"Vzz_1e21_V_per_m2": 20.7, "asymmetry": 0.92, "isotope": "17O", "quadrupole_coupling_size_MHz": 12.8, "highest_NQR_line_MHz": 3.43}, "N1": {"Vzz_1e21_V_per_m2": -1.55, "asymmetry": 0.99, "isotope": "14N", "quadrupole_coupling_size_MHz": 0.767, "highest_NQR_line_MHz": 0.764}, "N2": {"Vzz_1e21_V_per_m2": -9.47, "asymmetry": 0.37, "Vzz_axis": "at 39° to its shortest bond (to C)", "isotope": "14N", "quadrupole_coupling_size_MHz": 4.68, "highest_NQR_line_MHz": 3.94}, "N3": {"Vzz_1e21_V_per_m2": 8.4, "asymmetry": 0.58, "Vzz_axis": "at 51° to its shortest bond (to C)", "isotope": "14N", "quadrupole_coupling_size_MHz": 4.15, "highest_NQR_line_MHz": 3.71}, "N4": {"Vzz_1e21_V_per_m2": 1.52, "asymmetry": 0.85, "Vzz_axis": "at 30° to its shortest bond (to O)", "isotope": "14N", "quadrupole_coupling_size_MHz": 0.75, "highest_NQR_line_MHz": 0.721}, "N5": {"Vzz_1e21_V_per_m2": -8.82, "asymmetry": 0.35, "Vzz_axis": "at 85° to the line to its nearest atom, an H", "isotope": "14N", "quadrupole_coupling_size_MHz": 4.36, "highest_NQR_line_MHz": 3.65}, "H1": {"Vzz_1e21_V_per_m2": 3.62, "asymmetry": 0.17, "isotope": "2H", "quadrupole_coupling_size_MHz": 0.25, "highest_NQR_line_MHz": 0.198}, "H2": {"Vzz_1e21_V_per_m2": 3.38, "asymmetry": 0.16, "isotope": "2H", "quadrupole_coupling_size_MHz": 0.234, "highest_NQR_line_MHz": 0.185}}}, "structure": {"cell": {"a": 10.255, "b": 7.328, "c": 9.668, "beta": 102.33}, "sites": [["K", "4e", 0.0964, 0.0997, 0.1911], ["C", "4e", 0.2203, 0.5305, 0.1083], ["C", "4e", 0.246, 0.5354, 0.2612], ["C", "4e", 0.3485, 0.6031, 0.4702], ["O", "4e", 0.0508, 0.7289, 0.098], ["O", "4e", 0.0936, 0.6374, 0.8991], ["O", "4e", 0.3081, 0.0617, 0.4177], ["O", "4e", 0.3518, 0.636, 0.3334], ["O", "4e", 0.4041, 0.1414, 0.6307], ["N", "4e", 0.1187, 0.6352, 0.0306], ["N", "4e", 0.1846, 0.0483, 0.8456], ["N", "4e", 0.2496, 0.0054, 0.9833], ["N", "4e", 0.3127, 0.0606, 0.5466], ["N", "4e", 0.4398, 0.6835, 0.57], ["H", "4e", 0.4519, 0.6432, 0.6718], ["H", "4e", 0.5143, 0.7551, 0.5409]], "relaxed_in": "r²SCAN+rVV10", "starting_structure": "a measured one from the Crystallography Open Database"}, "ground_state": {"method": "r²SCAN+rVV10", "program": "dft", "energy_above_hull_meV_per_atom": 577, "magnetic_order": "none"}, "notes_on_the_results": {"notes": ["By Löwdin's projections, N2's p orbital along the axis of Vzz holds 1.55 electrons, and the two across it 1.10 each on average; N3's p orbital along the axis of Vzz holds 0.99 electrons, and the two across it 1.44 each on average; N5's p orbital along the axis of Vzz holds 1.70 electrons, and the two across it 1.28 each on average. These counts move charge from anions to cations, so they compare only between sites with like neighbours, and to about 0.03 electron. In our tests such counts followed large changes of a gradient, but not always those of about 10%.", "Where the asymmetry is near 1, Vzz's sign and axis say little."]}, "run_times": {"this_property": ["r²SCAN+rVV10 single point with electric field gradients (64 atoms, 54 k-points): 25 s on 16 vCPUs (AMD EPYC).", "r²SCAN+rVV10 single point (64 atoms, 54 k-points): 35 s on 16 vCPUs (AMD EPYC).", "Together these used 16 vCPU-minutes."]}}